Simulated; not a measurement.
{"formula": "CeSe2Br2", "space_group": "P-1", "property": "band gap", "method": {"name": "HSE06, without phonons or spin–orbit coupling, but for the values that name the coupling", "program": "dft", "known_error": "In our three tests on gaps that end in an empty f level, HSE06 without spin–orbit coupling lay 0 to 1.1 eV above the measured optical gap."}, "notes": ["HSE06's band edges were sought on its k-mesh, at points where the ground state's bands lie at or near their edges, and where its own levels pointed to a narrower gap. So a place that symmetry doesn't fix is usually taken from those bands, and is only rough.", "Coordinates of k are in the reciprocal axes of the conventional cell.", "The remaining notes are on the crystal's structure and ground state.", "r²SCAN leaves the 4f electron of trivalent Ce at the Fermi level, which can make an insulator a metal. A partly filled 4f shell has several states in r²SCAN, and a calculation can end in one that is up to 0.1 eV per atom above the lowest."], "caution": "The crystal's structure or ground state is in some doubt; see the notes after the results.", "values": {"band_gap_eV": 1.47, "gap_type": "indirect", "valence_top_at": "zone-boundary point k = (0.5, 0.5, 0)", "conduction_bottom_at": "near k = (−0.2, 0.3, 0.25)", "least_direct_gap_eV": 1.51, "least_direct_gap_at": "zone-boundary point k = (0.5, 0.5, 0)", "band_gap_with_spin_orbit_eV": 1.39}, "structure": {"cell": {"a": 7.153, "b": 7.531, "c": 7.468, "alpha": 65.73, "beta": 67.12, "gamma": 61.74}, "sites": [["Ce", "2i", 0.1468, 0.2022, 0.0023], ["Se", "2i", 0.0701, 0.5929, 0.6708], ["Se", "2i", 0.2473, 0.464, 0.1258], ["Br", "2i", 0.1872, 0.9798, 0.7454], ["Br", "2i", 0.4108, 0.8314, 0.2552]], "relaxed_in": "r²SCAN+rVV10", "starting_structure": "a calculated one from the Alexandria database"}, "ground_state": {"method": "r²SCAN+rVV10", "program": "dft", "energy_above_hull_meV_per_atom": 66, "band_gap_eV": 0.64, "magnetic_order": "none"}, "notes_on_the_results": {"notes": ["The gap with spin–orbit coupling is HSE06's, less the 0.08 eV that the coupling takes from the gap in r²SCAN on this structure.", "The remaining notes are on the crystal's structure and ground state.", "Its Ce comes out tetravalent, with no moment, which is doubtful in a compound without N, O, F or Cl: in our tests Ce was trivalent in all 30 such compounds that had a gap and a measured structure, though most of their formulas ask for that. So the real crystal, if it exists, may have moments on Ce, and then a narrower gap or none, whatever the method's usual error."]}, "run_times": {"this_property": ["HSE06 single point with band energies (10 atoms, 60 k-points, bands at 7 k-points): 3.8 min on 32 vCPUs (Intel Xeon).", "r²SCAN single point (10 atoms, 36 k-points): 18 s on 4 vCPUs (Intel Xeon).", "r²SCAN single point (10 atoms, 150 k-points): 12 s on 16 vCPUs (Intel Xeon).", "r²SCAN single point with band energies, 2 runs (10 atoms, 80 k-points): 16 s (bands at 61 k-points) and 25 s (bands at 247 k-points) on 16 vCPUs (Intel Xeon).", "r²SCAN+SOC single point with band energies (10 atoms, 48 k-points, with a search for the band edges over many further k-points): 25 s on 16 vCPUs (Intel Xeon).", "Together these used 2.4 vCPU-hours.", "Of these, the runs added for a study of the band edges with spin–orbit coupling (methods run: r²SCAN, r²SCAN+SOC) used 22 vCPU-minutes.", "A calculation may also rest on runs that weren't added for it."]}}